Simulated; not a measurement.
{"formula": "Ta3W3B4", "space_group": "Amm2", "property": "relaxed structure and formation energy", "method": {"name": "r²SCAN", "program": "dft", "known_error": "On alloys and other crystals with few anions or none in our tests, it missed measured formation enthalpies by 0.05 eV per atom and volumes by 1.5% on average. Its competing phases and elements may have used any of our builds. Put on one zero, their energies agreed within 0.13 meV per atom in nine of ten, but about one magnetic run in fifty ended in another state."}, "notes": ["A learned potential took the relaxation's first steps, and DFT finished it. No distortion of lower symmetry was looked for, except any that an order of spins or orbitals brings, so the crystal may be unstable against one.", "The values with spin–orbit coupling rest on a further run, with no atom moved. All the others leave it out.", "The hull is built from a list of measured and predicted phases of these elements, in the same method. Most of those were relaxed by a learned potential and then loosely by DFT, which in a few left the potential's cell as it was.", "In our tests the cohesive energies of 22 transition metals missed by 0.4 eV per atom on average, and a compound carries its elements' errors in proportion.", "The states at the Fermi level are averaged over about 0.1 eV.", "A label such as Ta1 counts that element's sites, in the structure's order.", "The formation energy is relative to bcc Ta, bcc W and α-rhombohedral B."], "caution": "Some of these results are doubtful; see the notes after them.", "structure": {"cell": {"a": 3.252, "b": 8.61, "c": 8.554}, "sites": [["Ta", "2a", 0, 0, 0], ["Ta", "4d", 0, 0.1767, 0.3259], ["W", "2a", 0, 0, 0.6502], ["W", "4e", 0.5, 0.2488, 0.5761], ["B", "2b", 0.5, 0, 0.2125], ["B", "2b", 0.5, 0, 0.4403], ["B", "4e", 0.5, 0.111, 0.8235]], "relaxed_in": "r²SCAN", "before_relaxation": {"source": "a calculated one from the Alexandria database", "space_group": "Amm2", "cell": {"a": 3.276, "b": 8.649, "c": 8.596}, "sites": [["Ta", "2a", 0, 0, 0], ["Ta", "4d", 0, 0.1764, 0.3259], ["W", "2a", 0, 0, 0.6504], ["W", "4e", 0.5, 0.2489, 0.5762], ["B", "2b", 0.5, 0, 0.2131], ["B", "2b", 0.5, 0, 0.4397], ["B", "4e", 0.5, 0.1106, 0.8236]]}}, "values": {"formation_energy_eV_per_atom": -0.622, "energy_above_hull_meV_per_atom": 5, "cohesive_energy_eV_per_atom": 7.88, "band_gap_eV": 0.0, "states_at_fermi_level_per_eV_per_atom": 0.31, "unenhanced_sommerfeld_coefficient_mJ_per_K2_per_mol_of_atoms": 0.74, "density_g_per_cm3": 15.77, "volume_Å3_per_atom": 11.98, "magnetic_order": "none", "formation_energy_with_spin_orbit_eV_per_atom": -0.622, "band_gap_with_spin_orbit_eV": 0.0, "states_at_fermi_level_with_spin_orbit_per_eV_per_atom": 0.32, "dimensions_of_bonding": 3, "is_polar": true, "nearest_neighbours_Å": {"B–B": 1.91, "W–B": 2.4, "Ta–B": 2.42}, "neighbours": {"Ta1": "6 B (4 at 2.42 and 2 at 2.44 Å), 5 W (4 at 2.78 and 1 at 2.99 Å) and 6 Ta (2 at 3.16, 2 at 3.18 and 2 at 3.25 Å)", "Ta2": "6 B (4 at 2.43 and 2 at 2.45 Å), 6 W (4 at 2.76 and 2 at 3.16 Å) and 5 Ta at 3.04 to 3.25 Å", "W1": "6 B (4 at 2.40 and 2 at 2.42 Å), 6 W (4 at 2.76 and 2 at 3.25 Å) and 5 Ta (1 at 2.99 and 4 at 3.16 Å)", "W2": "4 B at 2.43 to 2.47 Å, 6 Ta (4 at 2.76 and 2 at 2.78 Å) and 4 W (2 at 2.76 and 2 at 3.25 Å)", "B1": "1 B at 1.95 Å, 6 Ta (4 at 2.43 and 2 at 2.44 Å) and 2 W at 2.46 Å", "B2 and B3": "1 B at 1.91 to 1.95 Å, 4 W at 2.40 to 2.47 Å and 4 Ta at 2.42 to 2.45 Å"}, "lowest_mixture_of_other_formulas": [{"formula": "Ta2WB2", "space_group": "P4/mbm", "share_of_atoms": 0.667, "formation_energy_eV_per_atom": -0.732, "structure_is_by_analogy": true}, {"formula": "W2B", "space_group": "I4/mcm", "share_of_atoms": 0.2, "formation_energy_eV_per_atom": -0.266, "structure_is_from": "the Materials Project"}, {"formula": "TaWB2", "space_group": "Amm2", "share_of_atoms": 0.133, "formation_energy_eV_per_atom": -0.642, "structure_is_by_analogy": true}], "energy_above_that_mixture_meV_per_atom": 5}, "notes_on_the_results": {"notes": ["Learned potentials relaxed some other structures of this formula and put them higher, and DFT didn't calculate them, so one may still be lower.", "The relaxed crystal is itself among the listed phases, one from Alexandria.", "No lower state came from starting with parallel spins."]}, "run_times": {"relaxation_and_ground_state": ["The learned potential PET-MAD, first guess at the structure, which DFT may not use (10 atoms): 17 s on 4 vCPUs (AMD EPYC).", "r²SCAN single point, 5 runs (10 atoms): from 6 s (252 k-points, light settings) to 20 s (252 k-points, spin-polarised, light settings) on 4 vCPUs (AMD EPYC), summing to 70 s.", "r²SCAN relaxation, 2 runs (10 atoms): 10 s (288 k-points, 6 steps) and 17 s (704 k-points, 5 steps) on 16 vCPUs (AMD EPYC).", "r²SCAN single point with band energies (10 atoms, 384 k-points, bands at 283 k-points): 12 s on 16 vCPUs (AMD EPYC).", "r²SCAN single point with density of states (10 atoms, 225 k-points, 1,800-point k-mesh for the density of states): 10 s on 16 vCPUs (AMD EPYC).", "r²SCAN+SOC single point with density of states (10 atoms, 225 k-points, 1,800-point k-mesh for the density of states): 41 s on 16 vCPUs (AMD EPYC).", "Together these used 30 vCPU-minutes."]}}